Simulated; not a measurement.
{"formula": "Tl4Ta2S11", "space_group": "P-1", "property": "the gap and the moments in a hybrid functional", "method": {"name": "a hybrid functional, starting from the crystal as relaxed in r²SCAN+rVV10", "program": "dft", "settings": {"hybrid": "r2SCAN0"}, "run_in": "r²SCAN0", "as_run": ["The DFT code calculated the crystal as relaxed in r²SCAN+rVV10, with no atom moved, in r²SCAN0, which has 25% exact exchange at every range, with the rest of exchange and correlation from r²SCAN."], "in_general": "Bands and any moments are made self-consistent in the hybrid from the ground state's magnetic order, with atoms held and without spin–orbit coupling. The less a crystal screens, the more exact exchange it needs. In our tests against 125 nonmagnetic solids' measured gaps, HSE06 was mostly nearer where PBE0 gave under 5 eV, which averaged 0.5 too wide. PBE0 was nearer above. Beyond 6.5 eV both fell short. The DFT code gives the levels and the moments, and our own scripts find the band edges among them.", "caveats": ["Spin–orbit coupling, which is left out, may narrow this gap. In our tests on 202 insulators with thallium, pooled over methods from PBE and r²SCAN to hybrids and G₀W₀, it took 0.15 eV off the gap in the median, and up to 1.0."]}, "notes": ["The DFT code calculated the crystal as relaxed in r²SCAN+rVV10, with no atom moved, in r²SCAN0, which has 25% exact exchange at every range, with the rest of exchange and correlation from r²SCAN."], "structure": {"cell": {"a": 7.716, "b": 8.872, "c": 13.251, "alpha": 73.02, "beta": 88.76, "gamma": 85.9}, "sites": [["Tl", "2i", 0.0035, 0.278, 0.3834], ["Tl", "2i", 0.2494, 0.5902, 0.9169], ["Tl", "2i", 0.2819, 0.0278, 0.9316], ["Tl", "2i", 0.4347, 0.2391, 0.522], ["Ta", "2i", 0.1644, 0.8887, 0.3105], ["Ta", "2i", 0.3824, 0.631, 0.198], ["S", "2i", 0.0295, 0.3208, 0.616], ["S", "2i", 0.0966, 0.9337, 0.7484], ["S", "2i", 0.1028, 0.5589, 0.1532], ["S", "2i", 0.1081, 0.8003, 0.1318], ["S", "2i", 0.1322, 0.1381, 0.1693], ["S", "2i", 0.2296, 0.9593, 0.4571], ["S", "2i", 0.2307, 0.5989, 0.3903], ["S", "2i", 0.3826, 0.5156, 0.685], ["S", "2i", 0.4583, 0.3467, 0.257], ["S", "2i", 0.4666, 0.8675, 0.2465], ["S", "2i", 0.4813, 0.2994, 0.9636]], "relaxed_in": "r²SCAN+rVV10", "starting_structure": "a measured one from the Crystallography Open Database"}, "values": {"band_gap_by_r²SCAN0_in_eV": 2.98}, "notes_on_the_results": {"notes": ["Band gap (r²SCAN0): 2.98 eV, indirect, from Γ to the zone-boundary point k = (0, 0, 0.5). At their nearest, the two edges' k-points lie 0.25 Å⁻¹ apart. The least direct gap is 3.04 eV, at a point near k = (0.15, −0.17, 0.03). Spin–orbit coupling, which is left out, may narrow this gap. In our tests on 202 insulators with thallium, pooled over methods from PBE and r²SCAN to hybrids and G₀W₀, it took 0.15 eV off the gap in the median, and up to 1.0. r²SCAN+rVV10's own gap is 1.59 eV, from a point near k = (−0.16, 0.21, 0.04) to the zone-boundary point k = (0, 0, 0.5), and its least direct gap is 1.64 eV. Here k is in the reciprocal axes of the conventional cell."]}, "run_times": {"this_calculation": ["r²SCAN0 single point with band energies (34 atoms, 8 k-points, bands at 8 k-points): 56 s on 32 vCPUs (AMD EPYC)."]}}